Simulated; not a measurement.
{"formula": "Sr2NiZn3", "space_group": "Pmm2", "property": "a calculation that gave no result", "of": {"calculation": "a search for hops in a learned potential", "settings": {"ion": "Zn", "by": "vacancy"}}, "method": {"name": "a search for hops in a learned potential, for the crystal as relaxed in r²SCAN", "program": "UPET 0.3.1, and the DFT code"}, "structure": {"cell": {"a": 4.434, "b": 4.318, "c": 7.459}, "sites": [["Sr", "1a", 0, 0, 0], ["Sr", "1b", 0, 0.5, 0.4781], ["Ni", "1c", 0.5, 0, 0.3156], ["Zn", "1c", 0.5, 0, 0.6377], ["Zn", "1d", 0.5, 0.5, 0.167], ["Zn", "1d", 0.5, 0.5, 0.8208]], "relaxed_in": "r²SCAN", "starting_structure": "a calculated one from the Alexandria database"}, "ground_state": {"method": "r²SCAN", "program": "dft", "energy_above_hull_meV_per_atom": 59, "magnetic_order": "none"}, "notes_on_the_results": {"notes": ["No barrier is given for Zn by vacancies in all three directions, since the lowest path that was found between Zn's own sites needs a hop of 6.19 Å, while Ni's lie 2.40 Å from them, so that a cycle of jumps through those, which isn't tried, may be lower. So DFT had no sound path to calculate. The search ran in the learned potential PET-MAD, in a supercell of 48 atoms that repeats every 11.4 Å, with the crystal's lattice held. The vacancy and its saddles were then relaxed again in a cell of 288 atoms (19.4 Å), whose energies are given. The vacancy is lowest at Zn3. It is 0.35 eV higher at Zn1 and 0.55 eV higher at Zn2. Energies are counted from the vacancy's lowest form. The vacancy's lowest hops are one from Zn3 to Zn1, of 2.55 Å in the bc plane, with its saddle at 0.72 eV; one from Zn3 to Zn2, of 2.58 Å along c, at 0.93 eV; one from Zn3 to Zn3, of 4.32 Å along b, at 1.21 eV; one from Zn3 to Zn3, of 6.19 Å along ⟨110⟩, at 1.51 eV; one from Zn3 to Zn3, of 4.43 Å along a, at 1.52 eV. Of 17 candidate hops, 15 were followed to a saddle. As the potential relaxes them, without DFT, the hops that it followed to a saddle cross the crystal in all three directions at 2.02 eV, which fails a check and may be far off. That figure doesn't count as a value. Every barrier, place, length and energy here, but the perfect crystal's, comes from structures that the learned potential relaxed and DFT didn't. In the supercell the potential has 0.72 eV for the saddle that limits its own easiest path, and on the same structures, with no atom moved, a second potential, PET-OMat, has 0.56 eV."]}, "run_times": {"this_calculation": ["The learned potential PET-MAD, relaxations and nudged elastic bands for a vacancy's hops, then single points of the smaller cell in PET-OMat (47 atoms, at least 15 paths, minima and saddles relaxed again with 287 atoms): 8.5 min on 16 vCPUs (Intel Xeon)."]}}